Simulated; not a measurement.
{"material": "amorphous Ta₄₇Ti₃₅La₁₈ oxide", "family": "optical oxide films and glasses", "design": {"base": "Ta", "second": "Ti", "second_percent": 35, "third": "La", "third_percent": 18, "fourth": null, "fourth_percent": 0}, "nominal_atomic_percent": {"La": 5.72, "O": 68.2, "Ta": 14.94, "Ti": 11.13}, "method": "One cell of this glass, which learned potentials quenched from the melt and DFT then relaxed. One cell's values scatter about the glass's. Springs kept the hot anions from pairing. So fast a quench leaves more disorder than a real glass has, and the composition may really crystallise or unmix. VASP then calculated the cells in r²SCAN+rVV10 at one k-point, without spin. A cell counts as relaxed if no force is over 0.15 eV/Å. A learned potential proposes how the ions follow a strain or a field, and directions in which it slides are pinned. That can leave one cell's modulus a fifth too high. The moduli are Voigt's averages, an upper bound. Neighbours are counted within 1.32 times the cation's usual distance to its three nearest anions, and their means are over the cations. The mean bond length averages each kind of bond's median. The formation energy is from the elements' crystals and molecules, whose runs had their own cutoff and k-meshes, with no correction. The electrons' responses are plain r²SCAN's. The spectrum is of independent electrons on a finer mesh, with the empty bands raised by HSE06's shift. Tauc's line is fitted where α is 30,000 to 200,000 per cm, and no gap is given where it ends well below the cells' lowest transitions. The index is at 633 nm, from ε∞ in a finite field, with that spectrum's dispersion.", "check_against_measurements": {"summary": "Against measurements on dense films and bulk glasses of oxides and oxynitrides, this method's mean error, and its root-mean-square error in a change, were: density 1% low and 5% (45 cases); Young's modulus 18% low and 21% (29 cases); index 1% high and 3% (34 cases); dielectric constant κ 3% low and 37% (76 cases); Tauc gap 13% low and 23% (31 cases, and 1 with no value). Over amorphous materials of all sorts, they were 1% high and 2% for 50 bond lengths, and 1% high and 13% for 53 coordination numbers. No formation energy or thermal conductivity was compared.", "properties": {"density": {"bar": "met", "least_change_taken_as_resolved": "12%"}, "Young's modulus": {"bar": "missed, with an error in a change of 21% (23% among films), against a bar of 11% and 64% for predicting no change", "least_change_taken_as_resolved": "26%"}, "refractive index": {"bar": "missed, with an error in a change of 4.1% among films, against a bar of 3.5% and 19% for predicting no change", "least_change_taken_as_resolved": "7%"}, "dielectric constant κ": {"bar": "missed, with an error in a change of 37% (45% among films), against a bar of 15% and 90% for predicting no change", "least_change_taken_as_resolved": "57%"}, "Tauc gap": {"bar": "missed, with an error in a change of 23%, against a bar of 9% and 39% for predicting no change", "least_change_taken_as_resolved": "26%"}, "mean bond length": {"bar": "missed, with an error in a change of 2.7% among films, against a bar of 2% and 22% for predicting no change", "least_change_taken_as_resolved": "4%"}, "mean coordination number": {"bar": "missed, with an error in a change of 13% (15% among films), against a bar of 10% and 69% for predicting no change", "least_change_taken_as_resolved": "17%"}}}, "atoms_in_the_cell": {"La": 6, "O": 71, "Ta": 16, "Ti": 11}, "density_g_per_cm3": 6.496, "youngs_modulus_gpa": 94.264, "mean_coordination": 6.091, "mean_bond_length_angstrom": 2.093, "formation_energy_ev_per_atom": -3.271, "static_dielectric_constant": 21.76, "refractive_index": 2.166, "tauc_gap_ev": 4.4, "bulk_modulus_gpa": 85.065, "shear_modulus_gpa": 35.833, "electronic_dielectric_constant": 4.493, "hse06_gap_between_levels_at_gamma_ev": 4.578, "failures": [], "structure_from_the_learned_potential": {"cubic_cell_side_angstrom": 11.152, "positions_angstrom": {"La": [[5.199, 7.257, 3.872], [1.561, 1.421, 3.566], [4.479, 2.545, 9.972], [5.341, 2.041, 4.178], [5.474, 8.009, 7.717], [10.955, 3.346, 7.235]], "O": [[0.23, 2.25, 1.051], [11.142, 7.288, 6.573], [4.228, 9.6, 6.364], [9.314, 7.871, 9.357], [9.338, 2.173, 5.969], [3.799, 0.998, 2.544], [4.446, 9.568, 3.439], [6.597, 10.55, 0.719], [10.298, 1.576, 3.451], [9.725, 5.491, 8.031], [6.29, 0.112, 3.072], [0.751, 6.735, 9.236], [10.193, 4.323, 2.475], [0.594, 10.019, 1.04], [6.061, 1.925, 0.875], [1.955, 5.615, 6.204], [3.023, 3.214, 3.491], [8.748, 0.654, 1.59], [5.336, 3.816, 2.495], [5.005, 1.728, 7.533], [9.608, 10.506, 6.848], [4.53, 8.05, 10.179], [5.876, 4.406, 10.974], [9.617, 5.142, 5.138], [4.552, 6.171, 1.541], [7.504, 5.399, 1.859], [7.572, 5.991, 6.968], [8.393, 2.743, 0.361], [11.137, 4.568, 10.389], [6.068, 3.997, 7.965], [6.975, 0.403, 6.409], [4.367, 3.796, 5.704], [2.368, 0.403, 7.919], [7.586, 9.248, 7.809], [1.836, 7.441, 0.558], [2.303, 9.294, 9.821], [11.089, 1.351, 8.14], [7.103, 8.456, 2.818], [2.943, 7.899, 4.876], [11.142, 9.749, 8.705], [3.151, 3.347, 0.714], [8.59, 10.583, 4.249], [6.803, 7.405, 0.371], [3.204, 5.627, 3.732], [6.753, 1.531, 9.445], [10.192, 6.792, 0.559], [6.342, 8.774, 5.463], [7.995, 3.087, 2.923], [6.861, 5.33, 4.49], [4.788, 10.32, 8.706], [8.551, 5.314, 10.245], [9.345, 6.628, 2.983], [4.184, 0.37, 11.085], [1.845, 10.127, 3.458], [8.935, 9.147, 1.371], [3.556, 9.452, 1.146], [1.557, 9.489, 6.314], [3.498, 0.565, 5.274], [4.998, 6.335, 6.114], [1.37, 3.123, 5.446], [1.493, 4.949, 1.57], [0.39, 0.536, 5.515], [6.827, 3.019, 5.763], [8.397, 3.176, 8.178], [2.023, 2.811, 9.632], [8.814, 8.118, 5.606], [2.994, 7.542, 7.93], [8.712, 10.868, 10.024], [0.736, 7.511, 2.89], [6.259, 6.231, 9.165], [3.51, 5.755, 10.159]], "Ta": [[7.742, 4.932, 8.611], [7.529, 0.957, 11.048], [1.696, 8.971, 1.847], [8.425, 4.898, 3.47], [9.25, 9.624, 8.77], [7.743, 9.824, 5.912], [1.897, 7.535, 6.422], [1.273, 3.467, 0.011], [0.576, 10.948, 7.361], [2.383, 7.284, 9.904], [4.821, 10.865, 1.796], [11.089, 6.081, 2.004], [5.369, 6.384, 10.875], [3.583, 4.577, 2.18], [4.038, 0.156, 7.18], [9.432, 6.558, 6.318]], "Ti": [[3.884, 9.862, 10.28], [10.182, 6.198, 9.869], [8.175, 7.557, 1.617], [7.855, 10.251, 2.426], [6.822, 3.639, 1.213], [5.894, 4.787, 6.175], [3.192, 9.796, 4.726], [2.699, 4.325, 5.125], [9.646, 2.318, 1.903], [6.972, 2.15, 7.337], [9.78, 0.788, 5.089]]}}, "structure_relaxed_by_dft": {"cubic_cell_side_angstrom": 11.128, "positions_angstrom": {"La": [[5.264, 7.154, 3.801], [1.548, 1.277, 3.608], [4.49, 2.453, 10.035], [5.381, 1.956, 4.145], [5.51, 7.857, 7.708], [0.247, 3.517, 7.404]], "O": [[0.182, 2.3, 1.052], [0.109, 7.159, 6.444], [4.362, 9.412, 6.261], [9.233, 7.837, 8.86], [9.754, 2.582, 5.901], [3.779, 0.896, 2.517], [4.466, 9.434, 3.372], [6.569, 10.521, 0.723], [10.278, 1.585, 3.501], [9.729, 5.406, 8.021], [6.24, 0.059, 3.061], [0.725, 6.581, 9.101], [10.217, 4.427, 2.465], [0.576, 10.089, 1.054], [6.056, 1.894, 0.842], [2.001, 5.408, 6.26], [2.999, 3.099, 3.502], [8.707, 0.686, 1.634], [5.335, 3.718, 2.48], [4.905, 1.776, 7.723], [8.969, 11.102, 6.903], [4.418, 7.949, 10.152], [5.848, 4.359, 10.972], [9.403, 5.647, 5.073], [4.52, 6.106, 1.558], [7.414, 5.418, 1.865], [7.535, 5.992, 6.991], [8.367, 2.736, 0.349], [11.109, 5.029, 11.013], [6.075, 3.971, 7.948], [6.251, 0.263, 6.218], [4.492, 3.645, 5.686], [2.628, 0.297, 7.938], [7.265, 9.478, 7.831], [1.57, 7.348, 0.478], [2.194, 9.189, 9.735], [0.131, 1.342, 8.008], [7.171, 8.479, 2.808], [2.987, 7.733, 4.773], [10.972, 9.744, 8.274], [3.077, 3.21, 0.724], [8.476, 10.701, 4.32], [6.708, 7.447, 0.353], [3.379, 5.478, 3.829], [6.72, 1.45, 9.446], [9.984, 7.171, 0.405], [6.534, 8.462, 5.407], [8.048, 3.151, 2.914], [6.839, 5.226, 4.458], [4.798, 10.138, 8.662], [8.576, 5.37, 10.243], [9.347, 6.704, 2.727], [4.141, 0.273, 11.029], [1.874, 10.0, 3.442], [8.883, 9.288, 1.298], [3.488, 9.325, 1.085], [1.731, 9.346, 6.262], [3.471, 0.427, 5.28], [4.979, 6.198, 6.093], [1.595, 2.868, 5.6], [1.629, 4.956, 1.722], [0.309, 0.303, 5.51], [6.934, 2.833, 5.824], [8.349, 3.113, 8.269], [1.627, 3.216, 9.541], [9.009, 8.574, 6.233], [3.024, 7.391, 7.906], [8.722, 10.816, 9.96], [0.699, 7.473, 2.781], [6.242, 6.137, 9.198], [3.436, 5.666, 10.215]], "Ta": [[7.772, 4.892, 8.618], [7.558, 0.919, 11.052], [1.639, 8.943, 1.802], [8.501, 5.023, 3.402], [9.066, 9.764, 8.475], [7.522, 9.926, 5.854], [1.993, 7.375, 6.342], [1.238, 3.592, 0.164], [0.896, 10.959, 7.311], [2.33, 7.188, 9.836], [4.787, 10.724, 1.776], [11.066, 6.132, 1.701], [5.315, 6.32, 10.88], [3.565, 4.499, 2.225], [4.336, 0.056, 7.07], [9.419, 6.768, 6.55]], "Ti": [[3.798, 9.78, 10.183], [10.09, 6.416, 9.833], [8.194, 7.658, 1.451], [7.836, 10.246, 2.489], [6.834, 3.615, 1.239], [5.995, 4.753, 6.088], [3.22, 9.646, 4.732], [2.826, 4.146, 5.17], [9.618, 2.311, 1.982], [6.828, 2.219, 7.504], [9.734, 0.996, 5.304]]}}, "run_times": ["melt and quench on the learned potential PET-MAD-S 1.6 (with VASP's single points, to correct its pressure), 6 runs (97 to 104 atoms): 7,030 to 12,068 s each on 4 vCPUs (AMD EPYC, Intel Xeon).", "r²SCAN+rVV10 relaxation in VASP, 6 runs (97 to 104 atoms): 519 to 5,368 s each on 16 vCPUs (AMD EPYC, Intel Xeon).", "r²SCAN response to a field in VASP, 4 runs (97 to 104 atoms): 2,402 to 3,969 s each on 16 vCPUs (AMD EPYC).", "r²SCAN+rVV10 force constants in VASP, 4 runs (97 to 104 atoms): 680 to 1,112 s each on 16 vCPUs (AMD EPYC, Intel Xeon).", "r²SCAN+rVV10 elastic constants in VASP, 6 runs (97 to 104 atoms): 1,180 to 3,458 s each on 16 vCPUs (AMD EPYC).", "HSE06 levels in VASP, 4 runs (97 to 104 atoms): 374 to 431 s each on 16 vCPUs (AMD EPYC).", "r²SCAN optical spectrum in VASP, 4 runs (97 to 104 atoms): 831 to 1,549 s each on 16 vCPUs (AMD EPYC, Intel Xeon)."]}